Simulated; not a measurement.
{"formula": "CsFeCrCl6", "space_group": "C2", "property": "refractive index and optical absorption", "method": {"name": "r²SCAN+U+rVV10 by independent particles, moved to HSE06's gap, without excitons, local fields, phonons or spin–orbit coupling", "program": "dft", "known_error": "We have no test on magnets, and in our tests on 54 other crystals with direct gaps over 1.2 eV, it missed the refractive index measured below the gap by 3% on average."}, "notes": ["In a magnet one shift for all transitions is crude, and those within an ion's own shell, which colour many such crystals, are missing.", "The onsets share the error of HSE06's gap. In our tests on 44 magnetic insulators of 3d metals, HSE06 missed the measured gap, mostly an edge of absorption, by 0.7 eV on average, and was usually too wide.", "The remaining notes are on the crystal's structure and ground state.", "The crystal's structure is within 0.1 Å of space group P312.", "In our tests on five chlorides and bromides, the gap in r²SCAN with a U was up to 1.5 eV too narrow.", "r²SCAN+U+rVV10 can choose the wrong magnetic order, or give one to a crystal that really has none.", "With a U, an order of the d orbitals can distort a crystal far more than it really does."], "caution": "Some of these results are doubtful; see the notes after them.", "values": {"refractive_index_at_long_wavelengths": 1.76, "electronic_permittivity": 3.11, "refractive_index_at_589_nm": 1.81, "refractive_index_at_589_nm_by_polarisation": {"at 3° from c": 1.79, "along b": 1.82, "nearly perpendicular to the bc plane": 1.83}, "birefringence_at_long_wavelengths": 0.021, "birefringence_at_589_nm": 0.034, "abbe_number": null, "onset_of_direct_absorption_at_1_per_μm_eV": 2.73, "onset_above_band_gap_eV": 0.02, "onset_of_direct_absorption_at_10_per_μm_eV": 4.3, "direct_absorption_at_589_nm_per_μm": 0, "efficiency_of_an_ideal_solar_cell_0.5_μm_thick_by_direct_absorption_percent": 3.2}, "structure": {"cell": {"a": 6.259, "b": 10.855, "c": 7.801, "beta": 90.07}, "sites": [["Cs", "2a", 0, 0, 0], ["Fe", "2b", 0, 0.3328, 0.5], ["Cr", "2b", 0, 0.6669, 0.5], ["Cl", "4c", 0.1352, 0.5068, 0.6744], ["Cl", "4c", 0.1699, 0.813, 0.6765], ["Cl", "4c", 0.1915, 0.178, 0.6737]], "relaxed_in": "r²SCAN+U+rVV10 (U = 2.5 eV on Fe and 1 eV on Cr)", "starting_structure": "a calculated one from the Alexandria database"}, "ground_state": {"method": "r²SCAN+U+rVV10", "program": "dft", "energy_above_hull_meV_per_atom": 40, "magnetic_order": "antiferromagnetic"}, "notes_on_the_results": {"notes": ["Every transition is moved up by 0.71 eV, which makes the least direct gap 2.72 eV, as in HSE06. That is also its band gap.", "The transition across r²SCAN+U+rVV10's least direct gap is weak: its Kane energy 2|p|²/m is 0.02 eV, as a mean over polarisations. No transition at that point up to 3.0 eV higher has a mean Kane energy of 1 eV.", "Some polarisation reaches 1 per μm at 2.72 eV, but from 2.91 to 3.50 eV none does, and only at 3.82 eV do they all. The first polarisation lies at 35° from a and the last at 37° from a, 71° apart. In between, the strongest absorption falls back to 0.00 per μm, at 3.05 eV.", "Up to 10 eV, the mean ε₂, smoothed by 0.1 eV, has peaks of 1.0 at 4.4 eV, 1.8 at 4.9 eV, 3.1 at 6.2 eV and 1.6 at 7.9 eV.", "The mean index rises by 0.0514 from 656 to 486 nm, for an Abbe number of 15.8, which doesn't count, since the crystal absorbs at or near those wavelengths.", "Sunlight (AM1.5G) offers 3.8 mA/cm² above the band gap of 2.72 eV, of which a film 500 nm thick on a mirror, with no reflection at its front, absorbs 1.4. With only the radiative loss of a perfect absorber with that gap, a film's efficiency would be 3.2%.", "A weaker band lies below the main absorption, and the onset at 1 per μm may be either's.", "The remaining notes are on the crystal's structure and ground state.", "The crystal's relaxation began in space group P312 with 9 atoms in the primitive cell, and didn't keep that symmetry."]}, "run_times": {"this_property": ["HSE06 single point with band energies (18 atoms, 12 k-points, bands at 3 k-points, spin-polarised): 77 s on 16 vCPUs (Intel Xeon).", "r²SCAN+U+rVV10 single point with independent-particle optics (18 atoms, 72 k-points, 36-point k-mesh for the optics, 195 bands, k·p interpolation between the k-points, spin-polarised): 2.0 min on 16 vCPUs (Intel Xeon).", "r²SCAN+U+rVV10 single point with independent-particle optics (18 atoms, 72 k-points, 1 k-point for the optics, 54 empty bands, spin-polarised): 3.4 min on 16 vCPUs (Intel Xeon).", "Together these used 1.8 vCPU-hours."]}}